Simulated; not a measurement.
{"formula": "Nb2Co2InSb", "space_group": "I-42d", "property": "piezoelectric response", "method": {"name": "r²SCAN, from the Berry phases and stresses of strained cells, the Born charges and the vibrations at Γ, at 0 K", "program": "dft", "known_error": "In our tests of r²SCAN on three crystals like wurtzite, d₃₃ was 2 to 20% from the measured one, and a soft crystal's coefficients, or those whose electrons' and atoms' parts largely cancel, can be much further off."}, "notes": ["The coefficients are the independent ones of one domain, in Voigt's notation, with x along a and y in the plane of a and b. e is for a held strain, and d for a free crystal. Both change sign in the inverted crystal.", "The values leave out spin–orbit coupling.", "The remaining notes are on the crystal's structure and ground state.", "In an intermetallic compound, boride, carbide or silicide of a transition metal, the gap in r²SCAN can be too wide as well as too narrow."], "values": {"largest_longitudinal_e_C_per_m2": 1.76, "largest_longitudinal_d_pC_per_N": 12.8, "largest_shear_d_pC_per_N": 22.3, "size_of_hydrostatic_d_pC_per_N": 0.0, "largest_longitudinal_g_mV_m_per_N": 37.0, "largest_thickness_coupling_k2_percent": 3.7, "largest_shear_thickness_coupling_k2_percent": 9.8, "largest_clamped_film_e31f_C_per_m2": 2.02, "largest_harvesting_figure_GPa": 12.4, "e_C_per_m2": {"e14": 1.53, "e36": 1.52}, "d_pC_per_N": {"d14": 22.3, "d36": 22.0}, "elastic_constants_GPa": {"C11": 313, "C12": 93.7, "C13": 94.8, "C33": 312, "C44": 68.5, "C66": 69.0}}, "structure": {"cell": {"a": 5.924, "c": 11.856}, "sites": [["Nb", "8c", 0, 0, 0.2473], ["Co", "8d", 0.2622, 0.25, 0.125], ["In", "4a", 0, 0, 0], ["Sb", "4b", 0, 0, 0.5]], "relaxed_in": "r²SCAN", "starting_structure": "a calculated one from the Open Quantum Materials Database"}, "ground_state": {"method": "r²SCAN", "program": "dft", "energy_above_hull_meV_per_atom": 0, "magnetic_order": "none"}, "notes_on_the_results": {"notes": ["The longitudinal e is largest in size along (x, y, z) = (0.58, 0.58, 0.58), at +1.76 C/m². Of that, +0.58 comes from the electrons with the atoms held, and +1.18 from the atoms' shifts.", "A plate's most nearly longitudinal thickness vibration has a coupling k² of up to 3.7%, with the plate's normal along (x, y, z) = (0.58, 0.58, 0.58). Along it, the static permittivity with the cell held is 35.2, and the stiffness against stretching is 259 GPa. A shear thickness vibration's k² is up to 9.8%, with the normal along the lattice's [110]. Its motion is along (x, y, z) = (0.00, 0.00, 1.00), with an e of 1.53 C/m² in size and a stiffness at zero field of 68.5 GPa. The static permittivity along that normal is 35.4.", "In a film that its substrate holds in the plane, the transverse coefficient e₃₁,f, which is the charge on its faces for a stretch in the plane, is up to 2.02 C/m² in size, with the film's normal along (x, y, z) = (0.41, 0.81, 0.41). With that normal, e₃₁,f is −2.02 C/m² for a stretch along (x, y, z) = (0.71, 0.00, −0.71), against −0.66 for one across that. Of the −2.02, −0.66 comes from the electrons with the atoms held, and −1.36 from the atoms' shifts, to which the vibration at 260 cm⁻¹ (51% Co, 26% Nb and 23% Sb, by kinetic energy) gives −0.83. The harvesting figure e₃₁,f²/ε is up to 12.4 GPa, with the normal along (x, y, z) = (0.41, 0.81, 0.41), where the film's relative permittivity is 37.1.", "In size, the largest longitudinal d is 12.8 pC/N, along (x, y, z) = (0.58, 0.58, 0.58). The largest voltage coefficient g of a plate with electrodes on its faces, which is d over the free crystal's permittivity, both along its normal, is 37.0 mV m/N, along (x, y, z) = (0.58, 0.58, 0.58). The largest shear coefficient of any cut is 22.3 pC/N in size, with the field along a, and the shear in the plane normal to the field. The crystal isn't polar, so an equal pressure on all sides gives no polarisation."]}, "run_times": {"this_property": ["r²SCAN DFPT Γ-point phonons, permittivity and Born charges with their ground state (12 atoms, 147 k-points, further k-points of its own for the field's response): 68 s on 16 vCPUs (AMD EPYC).", "r²SCAN single point with Berry-phase polarisation (12 atoms, 8×8×8 k-mesh): 36 s on 4 vCPUs (AMD EPYC).", "r²SCAN single point with Berry-phase polarisation, 4 runs (12 atoms, 8×8×8 k-mesh): 20 to 32 s each on 16 vCPUs (AMD EPYC), summing to 1.7 min.", "Together these used 48 vCPU-minutes."]}}